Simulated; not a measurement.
{"formula": "C5H2F2N2O3", "space_group": "P2_1/c", "property": "refractive index and optical absorption", "method": {"name": "r²SCAN+rVV10 by independent particles, moved to HSE06's gap, without excitons, local fields, phonons or spin–orbit coupling", "program": "dft", "known_error": "In our tests on three crystals of molecules or rare-gas atoms the refractive index was 6 to 9% too high, partly because their relaxed cells are denser than the measured ones."}, "notes": ["Local fields, which are strong in a molecule or a molecular ion, would lower the index most along its bonds, and can halve the birefringence, though they hardly changed a carbonate's.", "The onsets rest on HSE06's gap, which is too narrow in such crystals, and leave out excitons, which lower a real edge and so take back much of that error, or reverse it. In our two tests, that gap lay 0.3 and 0.4 eV above the measured edge of absorption.", "Coordinates of k are in the reciprocal axes of the conventional cell.", "The remaining notes are on the crystal's structure and ground state.", "In a crystal of molecules, the gap in r²SCAN+rVV10 was typically 35 to 45% narrower than by G₀W₀ in our tests."], "structure": {"cell": {"a": 5.36, "b": 10.534, "c": 10.642, "beta": 102.13}, "sites": [["C", "4e", 0.0215, 0.2074, 0.4725], ["C", "4e", 0.069, 0.5549, 0.2402], ["C", "4e", 0.1816, 0.1077, 0.4635], ["C", "4e", 0.1923, 0.7337, 0.1239], ["C", "4e", 0.2324, 0.6534, 0.2306], ["H", "4e", 0.0929, 0.494, 0.3233], ["H", "4e", 0.3497, 0.0853, 0.5366], ["O", "4e", 0.2639, 0.565, 0.5606], ["O", "4e", 0.2831, 0.561, 0.8493], ["O", "4e", 0.4127, 0.176, 0.8393], ["N", "4e", 0.1352, 0.0326, 0.3569], ["N", "4e", 0.3596, 0.6611, 0.6141], ["F", "4e", 0.0731, 0.2235, 0.0781], ["F", "4e", 0.4246, 0.6727, 0.3286]], "relaxed_in": "r²SCAN+rVV10", "starting_structure": "a measured one from the Crystallography Open Database"}, "values": {"refractive_index_at_long_wavelengths": 1.89, "electronic_permittivity": 3.59, "refractive_index_at_589_nm": 2.03, "refractive_index_at_589_nm_by_polarisation": {"at 9° from c": 1.74, "nearly perpendicular to the bc plane": 2.13, "along b": 2.19}, "birefringence_at_long_wavelengths": 0.331, "birefringence_at_589_nm": 0.455, "abbe_number": 7.0, "onset_of_direct_absorption_at_1_per_μm_eV": 3.2, "onset_above_band_gap_eV": 0.18, "onset_of_direct_absorption_at_10_per_μm_eV": 3.25, "direct_absorption_at_589_nm_per_μm": 0, "efficiency_of_an_ideal_solar_cell_0.5_μm_thick_by_direct_absorption_percent": 2.6}, "ground_state": {"method": "r²SCAN+rVV10", "program": "dft", "energy_above_hull_meV_per_atom": 633, "magnetic_order": "none"}, "notes_on_the_results": {"notes": ["Every transition is moved up by 0.82 eV, which makes the least direct gap 3.20 eV, as in HSE06. The band gap in HSE06 is 3.03 eV, and without phonons nothing is absorbed between the two.", "The transition across r²SCAN+rVV10's least direct gap, at a point near k = (0.38, 0, −0.25), is weak: its Kane energy 2|p|²/m is 0.11 eV, as a mean over polarisations. The first transition at that point whose mean Kane energy is 1 eV or more lies 0.25 eV higher. But absorption is strong just above that gap, so the transition across the least direct gap doesn't describe the edge.", "Some polarisation reaches 1 per μm at 3.20 eV, and at 3.88 eV all of them do, a spread of 0.67 eV. The first polarisation lies nearly perpendicular to the bc plane and the last nearly perpendicular to the ab plane, 72° apart.", "Up to 10 eV, the mean ε₂, smoothed by 0.1 eV, has 7 peaks, of which the lowest in energy and the most prominent are 7.2 at 3.5 eV, 3.8 at 5.4 eV, 4.0 at 6.2 eV and 1.8 at 8.0 eV.", "Sunlight (AM1.5G) offers 1.7 mA/cm² above the band gap of 3.03 eV, of which a film 500 nm thick on a mirror, with no reflection at its front, absorbs 1.0 by direct transitions. With only the radiative loss of a perfect absorber with that gap, a film's efficiency would be 2.6%.", "The remaining notes are on the crystal's structure and ground state.", "Its volume ends 9% smaller than in the measured structure from which it began. The calculation leaves out thermal and zero-point expansion."]}, "run_times": {"this_property": ["HSE06 single point with band energies (56 atoms, 20 k-points, bands at 7 k-points): 51 s on 32 vCPUs (Intel Xeon).", "r²SCAN+rVV10 single point with independent-particle optics (56 atoms, 45 k-points, 268 bands, k·p interpolation between the k-points): 34 s on 16 vCPUs (AMD EPYC).", "r²SCAN+rVV10 single point with independent-particle optics (56 atoms, 45 k-points, 1 k-point for the optics, 74 empty bands): 39 s on 16 vCPUs (Intel Xeon).", "Together these used 47 vCPU-minutes."]}}